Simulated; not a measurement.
{"formula": "Cs2CrH5", "space_group": "P4/mmm", "property": "band gap", "method": {"name": "HSE06, without phonons or spin–orbit coupling", "program": "dft", "known_error": "In our tests on 44 magnetic insulators of 3d metals, HSE06 missed the measured gap, mostly an edge of absorption, by 0.7 eV on average, and was usually too wide."}, "notes": ["Whether the gap is direct is judged in the zone of the magnetic cell, which is twice as large as the crystal's primitive cell and folds its bands.", "HSE06 can open a false gap in a magnetic chalcogenide, pnictide or intermetallic compound of V, Cr, Fe, Co or Ni that is really a metal, or make a real gap far too wide: in one of our tests three times the measured one.", "Excitations within a partly filled d shell can absorb light far below this gap.", "The remaining notes are on the crystal's structure and ground state.", "r²SCAN can choose the wrong magnetic order, or give one to a crystal that really has none."], "structure": {"cell": {"a": 6.651, "c": 3.775}, "sites": [["Cs", "2e", 0, 0.5, 0.5], ["Cr", "1a", 0, 0, 0], ["H", "1b", 0, 0, 0.5], ["H", "4j", 0.185, 0.185, 0]], "relaxed_in": "r²SCAN", "starting_structure": "a calculated one, made by putting other elements into a structure from the Materials Project or the Crystallography Open Database and relaxing it with the learned potential PET-OMat"}, "values": {"band_gap_eV": 3.55, "gap_type": "indirect", "least_direct_gap_eV": 3.61}, "ground_state": {"method": "r²SCAN", "program": "dft", "energy_above_hull_meV_per_atom": 10, "band_gap_eV": 2.55, "magnetic_order": "antiferromagnetic"}, "run_times": {"this_property": ["HSE06 single point with band energies (16 atoms, 32 k-points, bands at 1 k-point, spin-polarised): 38 s on 16 vCPUs (AMD EPYC)."]}}